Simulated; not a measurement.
{"formula": "AgAlO2", "space_group": "R-3m", "property": "point defect", "of": {"defect": "O vacancy"}, "method": {"name": "HSE06 supercell at one k-point, with the atoms held where r²SCAN left them after a search in PBEsol, and corrected for its size", "program": "VASP 6.6.1, with our DFT code for the band gap and the permittivities, and pydefect 0.10.1 for the correction", "known_error": "Seven anion vacancies' levels were 0.5 eV from measured ones on average."}, "notes": ["Charges from +2 to 0 were calculated, in a supercell of 72 atoms whose images lie 9.5 Å apart. There, at one mean-value k-point, away from Γ, VASP relaxed seven defect structures with PBEsol, and then, with r²SCAN, the best at each charge that the defect held. A relaxation stops, often at its first step in the second functional, once it is predicted to gain under 4 meV more in the first or 8 meV in the second, and that gain is counted. One that runs out of steps may have up to 50 meV left. The size correction (after Kumagai and Oba) uses a static permittivity of 8.1 to 11.0 by axis.", "The remaining notes are on the crystal's structure and ground state.", "r²SCAN puts Cu's and Ag's filled d levels too high, so such a compound's gap is typically 0.8 to 1.5 eV too narrow, and can close."], "caution": "Some of these results are doubtful; see the notes after them.", "values": {"host_band_gap_eV": 2.8, "stable_charges": [2, 1, 0], "further_charges_may_be_stable": true, "transition_levels": [{"charges": "+2/+1", "above_valence_band_eV": 1.02, "below_conduction_band_eV": 1.78}, {"charges": "+1/0", "above_valence_band_eV": 1.59, "below_conduction_band_eV": 1.21}]}, "structure": {"cell": {"a": 2.88, "c": 18.39}, "sites": [["Ag", "3a", 0, 0, 0], ["Al", "3b", 0, 0, 0.5], ["O", "6c", 0, 0, 0.1148]], "relaxed_in": "r²SCAN", "starting_structure": "a calculated one from the Materials Cloud three-dimensional crystals database, as copied in the data set Massive Atomic Diversity"}, "ground_state": {"method": "r²SCAN", "program": "our DFT code", "energy_above_hull_meV_per_atom": 0, "magnetic_order": "none"}, "notes_on_the_results": {"notes": ["VASP then ran HSE06 on three of the defect's structures and on the perfect cell, with the atoms held. Those are the states that were stable in r²SCAN or might become so, and the hybrid hasn't tested any other charge. The valence-band top is the perfect cell's highest level, moved by r²SCAN's step from its k-point to the true top, and the gap of 2.8 eV is HSE06's by our DFT code.", "As the Fermi level rises through the gap, the defect's charge goes from +2 to +1, then 0. (+2/+1) lies 1.02 eV above the valence-band top and 1.78 eV below the conduction-band bottom. (+1/0) lies 1.59 eV above the valence-band top and 1.21 eV below the conduction-band bottom. No negative state was found to be stable in the gap.", "Counting from the valence-band top, the study from r²SCAN's energies, in the same gap, has (+2/+1) at 1.09 eV; (+1/0) at 1.63 eV.", "At a charge of +2, its 3 nearest Al (at first 1.92 Å away) move about 0.25 Å outwards, and its nearest Ag (at first 2.11 Å away) moves about 0.05 Å inwards. At a charge of +1, with one unpaired electron, its 3 nearest Al (at first 1.92 Å away) move about 0.2 Å outwards, and its nearest Ag (at first 2.11 Å away) moves about 0.2 Å inwards. At a charge of 0, its 3 nearest Al (at first 1.92 Å away) move about 0.1 Å outwards, and its nearest Ag (at first 2.11 Å away) moves about 0.55 Å inwards.", "No run was made at a negative charge, since the search stops where PBEsol shows no level of the defect's own for more electrons, so such a state isn't ruled out.", "HSE06 often makes so wide a gap too narrow, by a few tenths of an eV or, in the widest, by over 2 eV, so levels may lie further from one edge or both than is given, and one just inside the true gap may be missed."]}, "run_times": {"this_property": ["Our DFT code, r²SCAN single point (4 atoms, 256 k-points): 3 s on 4 vCPUs (AMD EPYC).", "Our DFT code, HSE06 single point with band energies (4 atoms, 256 k-points, bands at 2 k-points): 15 s on 16 vCPUs (AMD EPYC).", "Our DFT code, r²SCAN single point with band energies (4 atoms, 400 k-points, bands at 4 k-points): 5 s on 4 vCPUs (AMD EPYC).", "Our DFT code, r²SCAN DFPT Γ-point phonons, permittivity and Born charges with their ground state (4 atoms, 256 k-points, 256-point k-mesh for the density and further k-points of its own for the field's response): 12 s on 4 vCPUs (AMD EPYC).", "pydefect, finite-size charge corrections, 8 runs: 2 s each on 4 vCPUs, summing to 16 s.", "Its runs, timed or not, include those on the perfect crystal, and the semilocal search for the defect's structures."]}}